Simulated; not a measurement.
{"formula": "ZnBrF", "space_group": "P2_1/c", "property": "relaxed structure and formation energy", "method": {"name": "r²SCAN+rVV10", "program": "dft", "known_error": "On layered crystals in our tests, it missed measured formation enthalpies by 0.08 eV per atom and volumes by 1.9% on average; but in 131 F-rich crystals, r²SCAN+rVV10, mostly without a U, made every volume smaller than the measured one, by 6% on average. Its competing phases and elements may have used any of our builds. Put on one zero, their energies agreed within 0.13 meV per atom in nine of ten, but about one magnetic run in fifty ended in another state."}, "notes": ["The hull is built from a list of measured and predicted phases of these elements, in the same method. Most of those were relaxed by a learned potential and then loosely by DFT, which in a few left the potential's cell as it was.", "The formation energy is relative to hcp Zn, solid Br₂ and F₂ molecules.", "Our list of phases has no other structure of this formula, so none was compared.", "The gap of a halide in r²SCAN+rVV10 is typically 25 to 35% too narrow, by our tests."], "values": {"formation_energy_eV_per_atom": -1.717, "energy_above_hull_meV_per_atom": 98, "cohesive_energy_eV_per_atom": 3.07, "band_gap_eV": 4.12, "gap_is_direct": false, "least_direct_gap_eV": 4.19, "density_g_per_cm3": 3.86, "volume_Å3_per_atom": 23.57, "magnetic_order": "none", "dimensions_of_bonding": 2, "is_polar": false, "nearest_neighbours_Å": {"Zn–F": 1.91, "Zn–Br": 2.37}, "neighbours": {"Zn": "2 F at 1.91 Å (96° apart) and 2 Br at 2.37 and 2.41 Å [ZnF₂Br₂ tetrahedron, angles 96 to 120°]", "Br": "2 Zn at 2.37 and 2.41 Å (100° apart)", "F": "2 Zn at 1.91 Å (131° apart)"}, "shortest_distances_of_other_pairs_Å": {"Zn–Zn": 3.48}, "lowest_mixture_of_other_formulas": [{"formula": "ZnBr2", "space_group": "I4_1/acd", "share_of_atoms": 0.5, "formation_energy_eV_per_atom": -1.011, "structure_is_from": "the Materials Project"}, {"formula": "ZnF2", "space_group": "P4_2/mnm", "share_of_atoms": 0.5, "formation_energy_eV_per_atom": -2.619, "structure_is_from": "the Materials Project"}], "energy_above_that_mixture_meV_per_atom": 98}, "structure": {"cell": {"a": 8.154, "b": 4.983, "c": 7.202, "beta": 104.93}, "sites": [["Zn", "4e", 0.1538, 0.1827, 0.2857], ["Br", "4e", 0.3239, 0.1052, 0.6077], ["F", "4e", 0.0473, 0.6454, 0.6837]], "relaxed_in": "r²SCAN+rVV10", "before_relaxation": {"source": "a calculated one from the Alexandria database", "space_group": "P2_1/c", "cell": {"a": 8.373, "b": 5.607, "c": 7.571, "beta": 104.89}, "sites": [["Zn", "4e", 0.1454, 0.1954, 0.295], ["Br", "4e", 0.3152, 0.1545, 0.6058], ["F", "4e", 0.0501, 0.6147, 0.7122]]}}, "notes_on_the_results": {"notes": ["DFT reaches this structure both by itself and after a learned potential has taken the relaxation's first steps. No distortion of lower symmetry was looked for, except any that an order of spins or orbitals brings, so the crystal may be unstable against one.", "Through its 2 Br and 2 F, Zn shares corners with 4 Zn (Zn–F/Br–Zn 100 to 131°).", "The strongest bonds, judged by their lengths, form layers, and the shortest contact between those is Br–Br at 3.75 Å.", "No moments survive from a start with parallel spins.", "The band gap is indirect, from a point near k = (0.3, 0, 0.3) to Γ. The least direct gap lies at Γ. Here k is in the reciprocal axes of the conventional cell."]}, "run_times": {"relaxation_and_ground_state": ["The learned potential PET-MAD, first guess at the structure, which DFT may not use (12 atoms): 13 s on 4 vCPUs (AMD EPYC).", "r²SCAN+rVV10 single point, 2 runs (12 atoms, spin-polarised): 24 s (24 k-points) and 25 s (36 k-points) on 4 vCPUs (Intel Xeon).", "r²SCAN+rVV10 relaxation, 3 runs (12 atoms): from 6 s (36 k-points, 2 steps) to 15 s (36 k-points, 10 steps) on 16 vCPUs (Intel Xeon), summing to 33 s.", "r²SCAN+rVV10 relaxation, 2 runs (12 atoms): 22 s (18 k-points, 7 steps) and 24 s (24 k-points, 8 steps) on 4 vCPUs (Intel Xeon).", "r²SCAN+rVV10 single point with band energies (12 atoms, 36 k-points, bands at 93 k-points): 10 s on 16 vCPUs (Intel Xeon).", "r²SCAN+rVV10 single point with band energies, 2 runs (12 atoms, 36 k-points): 11 s (bands at 10 k-points) and 15 s (bands at 24 k-points) on 4 vCPUs (Intel Xeon).", "Together these used 20 vCPU-minutes."]}}